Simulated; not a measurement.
{"formula": "Rb2CdZnP2", "space_group": "P-6m2", "property": "orbital make-up of the electronic states", "method": {"name": "r²SCAN+rVV10, with Löwdin's projections of the states", "program": "our DFT code", "known_error": "In our tests on 61 crystals, our DFT code and VASP agreed within 0.05 eV on a centre and 1 point on a share nine times in ten, but another choice of orbitals often changes a share by 10 to 60% of itself, and typically moves a centre by 0.1 eV, or by 0.3 for an early metal's d and 0.7 for a metal's p."}, "notes": ["Our DFT code projects the states on free atoms' orbitals, made orthogonal by Löwdin's method, and our own script averages over energy, so counts and shares are approximate.", "A shell's centre is the mean energy of the middle 80% of its filled states, over all its element's atoms, and its marks are the means around their 10% and 90% points. Its count includes its share of the bonds, so a formally empty shell has one too.", "In our tests against measurement (in arXiv:1505.05245 and arXiv:2007.11150), r²SCAN put the d states of Zn and Cd 1.6 to 3.2 eV too high.", "Energies are from the valence-band top, and states are counted down to −17 eV. A shell may have gaps between its marks, so its centre is a mean and needn't be a level. Weight in a distant band can pull a mark far out, and the centre too.", "The shares of the highest filled and the lowest empty state are means over any states that are degenerate with them. Those within 0.3 eV can differ, since a flatter band nearby can outweigh that state.", "These states are calculated without spin–orbit coupling, which would split Rb 4p."], "caution": "Some of these results are doubtful; see the notes after them.", "structure": {"cell": {"a": 4.254, "c": 10.621}, "sites": [["Rb", "2g", 0, 0, 0.2523], ["Cd", "1c", "1/3", "2/3", 0], ["Zn", "1f", "2/3", "1/3", 0.5], ["P", "1d", "1/3", "2/3", 0.5], ["P", "1e", "2/3", "1/3", 0]], "relaxed_in": "r²SCAN+rVV10", "starting_structure": "a calculated one from the Open Quantum Materials Database"}, "values": {"filled_shells": {"Rb 4p": {"electrons_per_atom": 6.0, "centre_eV": -12.16, "lower_mark_eV": -12.4, "upper_mark_eV": -11.9}, "Cd 4d": {"electrons_per_atom": 9.9, "centre_eV": -8.97, "lower_mark_eV": -9.7, "upper_mark_eV": -8.2}, "Zn 3d": {"electrons_per_atom": 10.0, "centre_eV": -7.42, "lower_mark_eV": -7.6, "upper_mark_eV": -7.1}, "P 3p": {"electrons_per_atom": 4.7, "centre_eV": -2.21, "lower_mark_eV": -5.1, "upper_mark_eV": -1.1}}, "shares_within_0.3_eV_of_the_valence_band_top_percent": {"P 3p": 85, "Cd 4d": 7, "the rest": 8}, "shares_within_0.3_eV_of_the_conduction_band_bottom_percent": {"P 3p": 8, "Zn 3d": 1, "the rest": 91}, "shares_of_the_highest_filled_state_percent": {"P 3p": 86, "Cd 4d": 7, "the rest": 7}, "shares_of_the_lowest_empty_state_percent": {"Zn 3d": 1, "the rest": 99}}, "ground_state": {"method": "r²SCAN+rVV10", "program": "our DFT code", "energy_above_hull_meV_per_atom": 41, "magnetic_order": "none"}, "notes_on_the_results": {"notes": ["The highest energy at which Rb 4p holds most of the states is −11.97 eV, and the next band begins 0.75 eV above that.", "The rest of the states lies in shells that aren't named, such as most elements' outer s, or in no orbital, as between the atoms. At the conduction-band bottom it is so large that the named shells are a poor description. Most metals' empty p shells aren't projected on, so their neighbours' counts and shares take in part of that weight.", "The remaining notes are on the crystal's structure and ground state.", "In r²SCAN+rVV10, a gap as narrow as this crystal's is often half the real one, or less."]}, "run_times": {"this_property": ["Our DFT code, r²SCAN+rVV10 single point with density of states (6 atoms, 192 k-points, 1,350-point k-mesh for the density of states): 15 s on 16 vCPUs (Intel Xeon)."]}}